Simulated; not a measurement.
{"formula": "ZrW2O8", "space_group": "P-3m1", "property": "a calculation that gave no result", "of": {"calculation": "the vibrations' shifts with pressure"}, "method": {"name": "the vibrations' shifts with pressure, for the crystal as relaxed in r²SCAN+rVV10", "program": "dft"}, "notes": ["The remaining notes are on the crystal's structure and ground state.", "In a wide-gap oxide of Ti, V, Nb, Ta, Mo or W, the gap in r²SCAN+rVV10 is typically 0 to 15% below the measured edge of absorption, by our tests."], "caution": "The crystal's structure or ground state is in some doubt; see the notes after the results.", "structure": {"cell": {"a": 5.955, "c": 5.417}, "sites": [["Zr", "1a", 0, 0, 0], ["W", "2d", "1/3", "2/3", 0.3132], ["O", "2d", "1/3", "2/3", 0.631], ["O", "6i", 0.1675, 0.8325, 0.2133]], "relaxed_in": "r²SCAN+rVV10", "starting_structure": "a calculated one from the Alexandria database"}, "ground_state": {"method": "r²SCAN+rVV10", "program": "dft", "energy_above_hull_meV_per_atom": 82, "magnetic_order": "none"}, "notes_on_the_results": {"notes": ["No shifts with pressure are given, since the stress doesn't follow the strain smoothly, as happens near a transition.", "The remaining notes are on the crystal's structure and ground state.", "The crystal's relaxation moved far from the starting structure.", "Another structure of this formula, one built by analogy with a form of ZrMo₂O₈, in space group C2/m, lies 20 meV per atom below the crystal."]}, "run_times": {"this_calculation": ["r²SCAN+rVV10 relaxation in a fixed cell, 5 runs (11 atoms, 336 k-points): from 7 s (1 step) to 12 s (4 steps) on 16 vCPUs (AMD EPYC), summing to 49 s."]}}